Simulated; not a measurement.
{"formula": "MgPd4Au3", "space_group": "I4/mmm", "property": "Mössbauer parameters", "of": {"nucleus": "197Au"}, "method": {"name": "r²SCAN", "program": "dft", "known_error": "Those of linear gold(I) were 11 to 38% too small, and those of square-planar gold(III) up to 1.9 mm/s off, most of all where the measured one is near zero."}, "notes": ["Spin–orbit coupling is left out, which can move the gradients at and beside Au. In our tests it moved some heavy elements' by next to nothing, and Bi's in Bi₂Se₃ by over half."], "caution": "Some of these results are doubtful; see the notes after them.", "values": {"sites": {"Au1": {"isomer_shift_mm_per_s": null, "quadrupole_splitting_mm_per_s": -1.1, "Vzz_1e21_V_per_m2": -10.4, "asymmetry": 0, "Vzz_axis": "along c"}, "Au2": {"isomer_shift_mm_per_s": null, "quadrupole_splitting_mm_per_s": -0.07, "Vzz_1e21_V_per_m2": -0.69, "asymmetry": 0, "Vzz_axis": "along c"}}}, "structure": {"cell": {"a": 4.035, "c": 15.687}, "sites": [["Mg", "2a", 0, 0, 0], ["Pd", "8g", 0, 0.5, 0.1224], ["Au", "2b", 0, 0, 0.5], ["Au", "4e", 0, 0, 0.2511]], "relaxed_in": "r²SCAN", "starting_structure": "a calculated one from the Alexandria database"}, "ground_state": {"method": "r²SCAN", "program": "dft", "energy_above_hull_meV_per_atom": 11, "magnetic_order": "none"}, "notes_on_the_results": {"notes": ["The parameters are for atoms at rest. Velocities are for the γ ray of 77.3 keV. The splitting has the sign of eQVzz, for the ground level's tabulated quadrupole moment Q of +547 mb (Stone, IAEA, INDC(NDS)-0833, 2021). A site's number counts its element's sites in the structure's order.", "At Au1 the isomer shift comes out as +2.22 mm/s.", "At Au2 the isomer shift comes out as +0.41 mm/s.", "At Au2, a coarser mesh of k-points changes the quadrupole splitting by 0.01 mm/s.", "By Löwdin's projections in the DFT code, Au1's d orbitals hold 9.75 electrons, and dxy + dx²−y² − (dxz + dyz)/2 − dz² is +0.01, with z along the axis of Vzz; Au2's d orbitals hold 9.74 electrons, and dxy + dx²−y² − (dxz + dyz)/2 − dz² is −0.01, with z along the axis of Vzz. These counts move charge from anions to cations, so they compare only between sites with like neighbours, and to about 0.03 electron. A positive imbalance makes Vzz more positive, but uneven p orbitals, which aren't counted, often outweigh it.", "The isomer shift is against a source in Pt, from the density at the nucleus by a straight line that is fitted to the measured shifts of 12 sites. It misses those by nearly a fifth of their range, so the shift isn't given as a value."]}, "run_times": {"this_property": ["r²SCAN single point with electric field gradients (8 atoms, 3,087 k-points): 1.8 min on 4 vCPUs (Intel Xeon).", "r²SCAN single point with electric field gradients on a coarser k-mesh as a check (8 atoms, 1,600 k-points): 44 s on 4 vCPUs (Intel Xeon).", "r²SCAN single point (8 atoms, 800 k-points): 19 s on 4 vCPUs (AMD EPYC).", "Together these used 11 vCPU-minutes."]}}